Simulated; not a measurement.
{"formula": "Nb3Ir", "space_group": "Pm-3n", "property": "core-level binding energy in X-ray photoemission", "of": {"line": "Ir 4f7/2"}, "method": {"name": "HSE06 without the valence electrons' spin–orbit coupling, with a core electron lifted to the Fermi level on one atom in a supercell of 32 atoms, and the valence electrons relaxed (ΔSCF)", "program": "dft", "known_error": "In our tests without moments, this calculation in HSE06 put 15 measured lines of elements past Ti too low by 0.4 to 2.8 eV, so only differences between one element's crystals should be set against measurements."}, "notes": ["The energies are the calculation's own, with no measured line to set their scale. In the supercell, the DFT code's search for a lower state of the electrons was off. Satellites, vibrations and surfaces are left out."], "values": {"binding_energy_from_the_fermi_level_eV": 59.98, "counted_from": "the Fermi level"}, "structure": {"cell": {"a": 5.149}, "sites": [["Nb", "6c", 0.25, 0, 0.5], ["Ir", "2a", 0, 0, 0]], "relaxed_in": "r²SCAN", "starting_structure": "a measured one from the Crystallography Open Database"}, "ground_state": {"method": "r²SCAN", "program": "dft", "energy_above_hull_meV_per_atom": 0, "magnetic_order": "none"}, "notes_on_the_results": {"notes": ["The same calculation in plain r²SCAN gives 60.90 eV. Part of that difference is the core's own, and alike in all of the element's crystals.", "The energies include +0.05 eV, by which a finer search of the k-points moves their zero in the ground state's own functional."]}, "run_times": {"this_property": ["HSE06 single point (8 atoms, 256 k-points): 37 s on 16 vCPUs (AMD EPYC).", "HSE06 ΔSCF core-level binding energy from a ground state and a spin-polarised core-hole run (32 atoms, 4×4×4 k-mesh): 42 min on 16 vCPUs (AMD EPYC).", "r²SCAN single point (8 atoms, 256 k-points): 4 s on 4 vCPUs (AMD EPYC).", "r²SCAN ΔSCF core-level binding energy from a ground state and a spin-polarised core-hole run (32 atoms, 4×4×4 k-mesh): 31 s on 16 vCPUs (AMD EPYC).", "Together these used 12 vCPU-hours."]}}